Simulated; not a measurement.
{"formula": "V2CoAl", "space_group": "I4/mmm", "property": "magnetic ground state among collinear orders", "method": {"name": "r²SCAN", "program": "dft", "known_error": "On metals of V to Ni other than oxides and halides in our tests, it told rightly whether a magnet has a net moment or is an antiferromagnet in 82 of 96, made strong magnets' net moments 14% too large on average, and gave moments to 13 of 22 that have no magnetic order. Its competing phases and elements may have used any of our builds. Put on one zero, their energies agreed within 0.13 meV per atom in nine of ten, but about one magnetic run in fifty ended in another state."}, "notes": ["The moments are spins alone, and a site's is that within a sphere whose radius is about 0.4 of its atom's shortest bond.", "A label such as V1 counts that element's sites, in the structure's order.", "Moments that are too large can reverse the polarisation's sign, as they do in iron.", "r²SCAN puts the magnetic metals Cr, Fe and Co too low in energy beside many of their compounds, so one that has been made can seem unstable, most of all where that element is among its competing phases.", "In our tests r²SCAN made most magnetic metals' net moments too large, a few by over half. A weak moment can be several times too large, and even a large one may not be real."], "caution": "Some of these results are doubtful; see the notes after them.", "values": {"magnetic_order": "ferromagnetic", "kind_of_order_is_decided_in_this_method": true, "net_moment_μB_per_formula_unit": 0.78, "magnetisation_T": 0.18, "site_moments_μB": {"V1": -0.05, "Co": 0.98}, "spin_polarisation_at_fermi_level_percent": -22, "list_of_orders": [{"order": "parallel spins", "energy_meV_per_magnetic_atom": 0}, {"order": "spins opposed in none of the Co–Co pairs at 2.87 Å and all at 6.13 Å", "energy_meV_per_magnetic_atom": 17.0}, {"order": "spins opposed in half of the Co–Co pairs at 2.87 Å and all at 6.13 Å", "energy_meV_per_magnetic_atom": 19.1}, {"order": "spins opposed in all of the V1–V1 pairs at 2.87 Å, all of the Co–Co pairs at 2.87 Å, all of the Co–V1 pairs at 3.07 Å and none of the Co–Co pairs at 6.13 Å (0.2 μB on V)", "energy_meV_per_magnetic_atom": 86}]}, "structure": {"cell": {"a": 4.059, "c": 12.262}, "sites": [["V", "4c", 0, 0.5, 0], ["V", "4e", 0, 0, 0.1284], ["Co", "4d", 0, 0.5, 0.25], ["Al", "4e", 0, 0, 0.3597]], "relaxed_in": "r²SCAN", "starting_structure": "a calculated one from the Alexandria database"}, "ground_state": {"method": "r²SCAN", "program": "dft", "energy_above_hull_meV_per_atom": 55}, "notes_on_the_results": {"notes": ["By their coarse meshes of k-points, the list's energies can be several meV off.", "The polarisation is averaged over about 0.1 eV, and is negative since it favours the minority spin.", "This is the lowest state found from 14 collinear starts. The list's distances and energies, per Co, are from rougher runs with fewer k-points, on the structure relaxed from parallel spins. With the two compared states relaxed and with the full k-points, the best other state (spins opposed in half of the Co–Co pairs at 2.87 Å and all at 6.13 Å) lies 11.5 meV per Co higher. The list leaves out further states, from +25 up."]}}